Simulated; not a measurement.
{"formula": "C13H11BrN2O", "space_group": "P-1", "property": "relaxed structure and formation energy", "method": {"name": "r²SCAN+rVV10", "program": "dft", "known_error": "On molecular and organic crystals with hydrogen in our tests, none with a Hubbard U, it put 14 formation energies 0.1 eV per atom below their measured enthalpies, and made volumes 5% too small, on average. Its competing phases and elements may have used any of our builds. Put on one zero, their energies agreed within 0.13 meV per atom in nine of ten, but about one magnetic run in fifty ended in another state."}, "notes": ["The hull is built from a list of measured and predicted phases of these elements, in the same method. Most of those were relaxed by a learned potential and then loosely by DFT, which in a few left the potential's cell as it was.", "The formation energy leaves out zero-point energy, which matters with so much hydrogen.", "The cohesive energy is relative to free atoms, and not to free molecules.", "An organic compound can lie far above the hull and still keep, since its bonds change only over high barriers.", "The groups are judged by their atoms' distances, and leave out bonds to metals.", "A label such as C1 counts that element's sites, in the structure's order.", "The formation energy is relative to graphite, H₂ molecules, O₂ molecules, N₂ molecules and solid Br₂.", "Our list of phases has no other structure of this formula, so none was compared.", "In a crystal of molecules, the gap in r²SCAN+rVV10 was typically 35 to 45% narrower than by G₀W₀ in our tests."], "structure": {"cell": {"a": 4.296, "b": 9.325, "c": 13.948, "alpha": 92.23, "beta": 95.17, "gamma": 95.02}, "sites": [["C", "2i", 0.0567, 0.1989, 0.2718], ["C", "2i", 0.0822, 0.7715, 0.5376], ["C", "2i", 0.1311, 0.3285, 0.428], ["C", "2i", 0.1546, 0.902, 0.6913], ["C", "2i", 0.2055, 0.3148, 0.3325], ["C", "2i", 0.2236, 0.8877, 0.5966], ["C", "2i", 0.2742, 0.8771, 0.0764], ["C", "2i", 0.2812, 0.8342, 0.1707], ["C", "2i", 0.2744, 0.4817, 0.8223], ["C", "2i", 0.4174, 0.7965, 0.0103], ["C", "2i", 0.4355, 0.417, 0.297], ["C", "2i", 0.4366, 0.3561, 0.8619], ["C", "2i", 0.4331, 0.3216, 0.958], ["H", "2i", 0.1045, 0.4405, 0.7621], ["H", "2i", 0.1579, 0.9714, 0.0568], ["H", "2i", 0.1471, 0.5302, 0.8777], ["H", "2i", 0.1696, 0.8945, 0.2242], ["H", "2i", 0.2426, 0.4185, 0.4739], ["H", "2i", 0.2765, 0.2689, 0.1697], ["H", "2i", 0.2671, 0.9909, 0.7379], ["H", "2i", 0.3126, 0.3858, 1.0069], ["H", "2i", 0.3911, 0.966, 0.5695], ["H", "2i", 0.4106, 0.8248, 0.9356], ["H", "2i", 0.4441, 0.4997, 0.6519], ["O", "2i", 0.1175, 0.1842, 0.1797], ["N", "2i", 0.42, 0.7199, 0.2015], ["N", "2i", 0.4981, 0.4095, 0.2087], ["Br", "2i", 0.1977, 0.7474, 0.4099]], "relaxed_in": "r²SCAN+rVV10", "before_relaxation": {"source": "a measured one from the Crystallography Open Database", "space_group": "P-1", "cell": {"a": 4.474, "b": 9.529, "c": 14.271, "alpha": 92.65, "beta": 93.72, "gamma": 95.16}, "sites": [["C", "2i", 0.048, 0.213, 0.2681], ["C", "2i", 0.088, 0.7707, 0.5458], ["C", "2i", 0.12, 0.3267, 0.4223], ["C", "2i", 0.161, 0.8867, 0.6982], ["C", "2i", 0.1918, 0.3203, 0.3293], ["C", "2i", 0.23, 0.8785, 0.6055], ["C", "2i", 0.268, 0.8748, 0.0819], ["C", "2i", 0.278, 0.8385, 0.1731], ["C", "2i", 0.295, 0.4655, 0.8151], ["C", "2i", 0.407, 0.7953, 0.0192], ["C", "2i", 0.4191, 0.4232, 0.2968], ["C", "2i", 0.4494, 0.3448, 0.8558], ["C", "2i", 0.45, 0.3171, 0.9493], ["H", "2i", 0.1652, 0.4311, 0.7602], ["H", "2i", 0.1697, 0.9518, 0.063], ["H", "2i", 0.1715, 0.5048, 0.8612], ["H", "2i", 0.182, 0.8931, 0.2155], ["H", "2i", 0.2149, 0.3978, 0.4636], ["H", "2i", 0.2223, 0.2694, 0.1649], ["H", "2i", 0.2539, 0.9592, 0.7387], ["H", "2i", 0.3541, 0.3734, 0.9907], ["H", "2i", 0.3704, 0.9447, 0.5833], ["H", "2i", 0.4041, 0.8166, 0.9562], ["H", "2i", 0.4779, 0.5109, 0.6599], ["O", "2i", 0.1041, 0.2028, 0.1768], ["N", "2i", 0.4128, 0.7314, 0.2056], ["N", "2i", 0.4805, 0.4255, 0.2113], ["Br", "2i", 0.1966, 0.7567, 0.4193]]}}, "values": {"formation_energy_eV_per_atom": -0.054, "energy_above_hull_meV_per_atom": 266, "cohesive_energy_eV_per_atom": 5.05, "band_gap_eV": 2.75, "gap_is_direct": false, "least_direct_gap_eV": 2.87, "density_g_per_cm3": 1.75, "volume_Å3_per_atom": 9.89, "magnetic_order": "none", "covalent_groups_of_non_metals_per_formula_unit": {"C13H11BrN2O": 1}, "dimensions_of_bonding": 0, "is_polar": false, "nearest_neighbours_Å": {"H–O": 1.02, "C–H": 1.08, "C–N": 1.28, "C–O": 1.34, "C–C": 1.38, "C–Br": 1.9}, "neighbours": {"C1": "1 O at 1.34 Å and 2 C at 1.40 and 1.42 Å", "C2": "2 C at 1.38 and 1.39 Å (121° apart) and 1 Br at 1.90 Å", "C3, C4, C6, C7, C10 and C13": "1 H at 1.08 Å and 2 C at 1.38 to 1.40 Å (C–C–C 118 to 120°)", "C5": "3 C (1 at 1.40, 1 at 1.42 and 1 at 1.44 Å)", "C8 and C11": "1 H at 1.09 to 1.10 Å, 1 N at 1.28 to 1.33 Å and 1 C at 1.39 to 1.44 Å (N–C–C 121 to 124°)", "C9": "2 H at 1.09 and 1.10 Å (108° apart), 1 N at 1.45 Å and 1 C at 1.51 Å (N–C–C 111°)", "C12": "1 N at 1.34 Å and 2 C at 1.39 and 1.51 Å", "H1, H2, H3, H4, H5, H7, H8, H9, H10 and H11": "1 C at 1.08 to 1.10 Å", "H6": "1 O at 1.02 Å, facing 1 N at 1.60 Å (O–H···N 152°)", "O": "1 H at 1.02 Å and 1 C at 1.34 Å", "N1": "2 C at 1.33 and 1.34 Å (118° apart)", "N2": "2 C at 1.28 and 1.45 Å (118° apart)", "Br": "1 C at 1.90 Å"}, "lowest_mixture_of_other_formulas": [{"formula": "C", "share_of_atoms": 0.446}, {"formula": "NH3·H2O", "space_group": "Pbca", "share_of_atoms": 0.25, "formation_energy_eV_per_atom": -0.675}, {"formula": "NH4Br", "space_group": "P-43m", "share_of_atoms": 0.214, "formation_energy_eV_per_atom": -0.6, "structure_is_from": "the Materials Project"}, {"formula": "CH4", "space_group": "I-43m", "share_of_atoms": 0.089, "formation_energy_eV_per_atom": -0.258, "structure_is_from": "the Materials Project"}], "energy_above_that_mixture_meV_per_atom": 266}, "measured": ["Measured at 298 K: a = 4.474 Å, b = 9.529 Å, c = 14.271 Å, α = 92.65°, β = 93.72° and γ = 95.16° (Zhang et al., Acta Crystallographica E, 2003; COD 2202378). The relaxed volume is 8.3% smaller. In the measured cell, the relaxed fractional coordinates put every atom but H within 0.22 Å of its measured place, and every H within 0.36 Å. A measured place of H is often rough, above all where it was found with X-rays, which hardly see H and put it too near the atom that it is bonded to."], "notes_on_the_results": {"notes": ["DFT reaches this structure both by itself and after a learned potential has taken the relaxation's first steps. No distortion of lower symmetry was looked for, except any that an order of spins or orbitals brings, so the crystal may be unstable against one.", "Its volume ends 8% smaller than in the measured structure from which it began. The calculation leaves out thermal and zero-point expansion.", "The strongest bonds, judged by their lengths, form separate C₁₃H₁₁ON₂Br groups, and the shortest contact between those is H–H at 2.11 Å. Between atoms other than H it is N–Br at 3.15 Å.", "No moments survive from a start with parallel spins.", "The band gap is indirect, from the zone-boundary point k = (−0.5, 0.5, 0.5) to a point near k = (0.17, 0.29, 0.11). The least direct gap lies at a point near k = (0.48, 0.22, 0.3). Here k is in the reciprocal axes of the conventional cell."]}, "run_times": {"relaxation_and_ground_state": ["The learned potential PET-MAD, first guess at the structure, which DFT may not use (56 atoms): 48 s on 4 vCPUs (AMD EPYC).", "r²SCAN+rVV10 single point, 2 runs (56 atoms, 16 k-points, spin-polarised): 7 to 9 s each on 16 vCPUs (AMD EPYC).", "r²SCAN+rVV10 relaxation, 5 runs (56 atoms): from 8 s (20 k-points, 2 steps) to 70 s (16 k-points, 18 steps) on 16 vCPUs, summing to 3.1 min.", "r²SCAN+rVV10 single point with band energies, 3 runs (56 atoms, 20 k-points): from 7 s (bands at 15 k-points) to 52 s (bands at 108 k-points) on 16 vCPUs, summing to 93 s.", "Together these used 82 vCPU-minutes."]}}